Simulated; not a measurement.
{"formula": "YSc3Mg4", "space_group": "P4/mmm", "property": "relaxed structure and formation energy", "method": {"name": "r²SCAN", "program": "dft", "known_error": "On alloys and other crystals with few anions or none in our tests, it missed measured formation enthalpies by 0.05 eV per atom and volumes by 1.5% on average. Its competing phases and elements may have used any of our builds. Put on one zero, their energies agreed within 0.13 meV per atom in nine of ten, but about one magnetic run in fifty ended in another state."}, "notes": ["A learned potential took the relaxation's first steps, and DFT finished it. No distortion of lower symmetry was looked for, except any that an order of spins or orbitals brings, so the crystal may be unstable against one.", "The hull is built from a list of measured and predicted phases of these elements, in the same method. Most of those were relaxed by a learned potential and then loosely by DFT, which in a few left the potential's cell as it was.", "In our tests the cohesive energies of 22 transition metals missed by 0.4 eV per atom on average, and a compound carries its elements' errors in proportion.", "The states at the Fermi level are averaged over about 0.1 eV.", "A label such as Sc1 counts that element's sites, in the structure's order.", "The formation energy is relative to hcp Y (ferromagnetic in r²SCAN, unlike the real metal; the moments lower that metal by about 40 meV per Y atom), hcp Sc (ferromagnetic in r²SCAN, unlike the real metal; the moments lower that metal by about 40 meV per Sc atom) and hcp Mg.", "Our list of phases has no other structure of this formula, so none was compared."], "caution": "Some of these results are doubtful; see the notes after them.", "values": {"formation_energy_eV_per_atom": -0.05, "energy_above_hull_meV_per_atom": 12, "cohesive_energy_eV_per_atom": 2.93, "band_gap_eV": 0.0, "states_at_fermi_level_per_eV_per_atom": 0.94, "unenhanced_sommerfeld_coefficient_mJ_per_K2_per_mol_of_atoms": 2.21, "density_g_per_cm3": 2.73, "volume_Å3_per_atom": 24.39, "magnetic_order": "ferrimagnetic", "kind_of_order_is_decided_in_this_method": false, "net_moment_μB_per_formula_unit": 0.44, "dimensions_of_bonding": 3, "is_polar": false, "nearest_neighbours_Å": {"Sc–Mg": 3.12, "Y–Mg": 3.21}, "neighbours": {"Y": "8 Mg at 3.21 Å and 6 Sc (4 at 3.64 and 2 at 3.68 Å)", "Sc1": "8 Mg at 3.12 Å, 4 Sc at 3.64 Å and 2 Y at 3.68 Å", "Sc2": "8 Mg at 3.21 Å, 4 Y at 3.64 Å and 2 Sc at 3.68 Å", "Sc3": "8 Mg at 3.12 Å and 6 Sc (4 at 3.64 and 2 at 3.68 Å)", "Mg": "6 Sc (4 at 3.12 and 2 at 3.21 Å), 2 Y at 3.21 Å and 5 Mg (1 at 3.52 and 4 at 3.64 Å)"}, "lowest_mixture_of_other_formulas": [{"formula": "Sc4Mg3", "space_group": "I4/mmm", "share_of_atoms": 0.583, "formation_energy_eV_per_atom": -0.036, "structure_is_from": "Alexandria"}, {"formula": "YMg2", "space_group": "P6_3/mmc", "share_of_atoms": 0.375, "formation_energy_eV_per_atom": -0.108, "structure_is_from": "the Materials Project"}, {"formula": "Sc", "share_of_atoms": 0.042}], "energy_above_that_mixture_meV_per_atom": 12}, "structure": {"cell": {"a": 5.148, "c": 7.361}, "sites": [["Y", "1a", 0, 0, 0], ["Sc", "1b", 0, 0, 0.5], ["Sc", "1c", 0.5, 0.5, 0], ["Sc", "1d", 0.5, 0.5, 0.5], ["Mg", "4i", 0, 0.5, 0.2609]], "relaxed_in": "r²SCAN", "before_relaxation": {"source": "a calculated one from the Alexandria database", "space_group": "P4/mmm", "cell": {"a": 5.158, "c": 7.303}, "sites": [["Y", "1a", 0, 0, 0], ["Sc", "1b", 0, 0, 0.5], ["Sc", "1c", 0.5, 0.5, 0], ["Sc", "1d", 0.5, 0.5, 0.5], ["Mg", "4i", 0, 0.5, 0.2598]]}}, "notes_on_the_results": {"notes": ["The relaxed crystal is itself among the listed phases, one from Alexandria.", "The magnetic order is undecided, since the lowest states are too close to rank with confidence. DFT often gives a metal weak moments that the real one lacks, so this one's may not be real."]}, "run_times": {"relaxation_and_ground_state": ["The learned potential PET-MAD, first guess at the structure, which DFT may not use (8 atoms): 11 s on 4 vCPUs (AMD EPYC).", "r²SCAN single point, 16 runs (8 atoms): from 5 s (256 k-points, light settings) to 38 s (500 k-points, spin-polarised) on 4 vCPUs (AMD EPYC), summing to 6.5 min.", "r²SCAN single point, 9 runs (16 atoms, spin-polarised): from 10 s to 1.8 min (both of those: 128 k-points, light settings) on 16 vCPUs (AMD EPYC), summing to 6.8 min.", "r²SCAN relaxation (8 atoms, 245 k-points, 4 steps): 15 s on 4 vCPUs (AMD EPYC).", "r²SCAN single point with band energies (8 atoms, 490 k-points, bands at 123 k-points, spin-polarised): 19 s on 16 vCPUs (AMD EPYC).", "Together these used 2.4 vCPU-hours."]}}